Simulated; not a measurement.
{"formula": "NiRh2Ir2", "space_group": "Immm", "property": "relaxed structure and formation energy", "method": {"name": "r²SCAN", "program": "our DFT code", "known_error": "On magnetic metals in our tests, it missed measured formation enthalpies by 0.08 eV per atom and volumes by 2% on average. Its competing phases and elements may have used any of our builds. Put on one zero, their energies agreed within 0.13 meV per atom in nine of ten, but about one magnetic run in fifty ended in another state."}, "notes": ["A learned potential took the relaxation's first steps, and DFT finished it. No distortion of lower symmetry was looked for, except any that an order of spins or orbitals brings, so the crystal may be unstable against one.", "The values with spin–orbit coupling rest on a further run, with no atom moved and the spins started along c. All the others leave it out. In our tests on six compounds, our DFT code and VASP differed by 0.01 eV per atom on average in the coupling's effect on the formation energy.", "The hull is built from a list of measured and predicted phases of these elements, in the same method. Most of those were relaxed by a learned potential and then loosely by DFT, which in a few left the potential's cell as it was.", "In our tests the cohesive energies of 22 transition metals missed by 0.4 eV per atom on average, and a compound carries its elements' errors in proportion.", "The states at the Fermi level are averaged over about 0.1 eV.", "The formation energy is relative to ferromagnetic fcc Ni, fcc Rh and fcc Ir.", "Our list of phases has no other structure of this formula, so none was compared."], "caution": "Some of these results are doubtful; see the notes after them.", "structure": {"cell": {"a": 2.683, "b": 3.737, "c": 13.295}, "sites": [["Ni", "2a", 0, 0, 0], ["Rh", "4i", 0, 0, 0.1972], ["Ir", "4i", 0, 0, 0.4038]], "relaxed_in": "r²SCAN", "before_relaxation": {"source": "a calculated one from the Alexandria database", "space_group": "Immm", "cell": {"a": 2.716, "b": 3.768, "c": 13.429}, "sites": [["Ni", "2a", 0, 0, 0], ["Rh", "4i", 0, 0, 0.197], ["Ir", "4i", 0, 0, 0.404]]}}, "values": {"formation_energy_eV_per_atom": 0.008, "energy_above_hull_meV_per_atom": 32, "cohesive_energy_eV_per_atom": 5.95, "band_gap_eV": 0.0, "states_at_fermi_level_per_eV_per_atom": 1.16, "unenhanced_sommerfeld_coefficient_mJ_per_K2_per_mol_of_atoms": 2.73, "density_g_per_cm3": 16.17, "volume_Å3_per_atom": 13.33, "magnetic_order": "ferromagnetic", "kind_of_order_is_decided_in_this_method": false, "net_moment_μB_per_formula_unit": 0.42, "formation_energy_with_spin_orbit_eV_per_atom": -0.007, "band_gap_with_spin_orbit_eV": 0.0, "states_at_fermi_level_with_spin_orbit_per_eV_per_atom": 1.09, "dimensions_of_bonding": 3, "is_polar": false, "nearest_neighbours_Å": {"Ir–Ir": 2.56, "Ni–Rh": 2.62}, "neighbours": {"Ni": "2 Rh at 2.62 Å, 8 Ir at 2.63 Å and 2 Ni at 2.68 Å [cuboctahedron]", "Rh": "1 Ni at 2.62 Å, 5 Ir (4 at 2.66 and 1 at 2.75 Å) and 6 Rh (2 at 2.68 and 4 at 2.70 Å) [cuboctahedron]", "Ir": "3 Ir (1 at 2.56 and 2 at 2.68 Å), 4 Ni at 2.63 Å and 5 Rh (4 at 2.66 and 1 at 2.75 Å) [cuboctahedron]"}, "lowest_mixture_of_other_formulas": [{"formula": "Rh2Ir", "space_group": "Immm", "share_of_atoms": 0.6, "formation_energy_eV_per_atom": -0.025, "structure_is_from": "Alexandria"}, {"formula": "NiIr", "space_group": "I4_1/amd", "share_of_atoms": 0.4, "formation_energy_eV_per_atom": -0.021, "structure_is_from": "Alexandria"}], "energy_above_that_mixture_meV_per_atom": 32}, "notes_on_the_results": {"notes": ["The magnetic order is undecided, since the lowest states are too close to rank with confidence. DFT often gives a metal weak moments that the real one lacks, so this one's may not be real."]}, "run_times": {"relaxation_and_ground_state": ["The learned potential PET-OMat, first guess at the structure, which DFT may not use (5 atoms): 8 s on 4 vCPUs (AMD EPYC).", "Our DFT code, r²SCAN single point, 8 runs: from 8 s (5 atoms, 480 k-points, light settings) to 41 s (10 atoms, 240 k-points, spin-polarised, light settings) on 4 vCPUs (AMD EPYC), summing to 3.2 min.", "Our DFT code, r²SCAN single point, 4 runs (10 atoms, spin-polarised): from 13 s (240 k-points, light settings) to 28 s (800 k-points) on 16 vCPUs (AMD EPYC), summing to 69 s.", "Our DFT code, r²SCAN relaxation, 3 runs: from 11 s (5 atoms, 560 k-points, spin-polarised, 5 steps) to 46 s (10 atoms, 800 k-points, spin-polarised, 6 steps) on 16 vCPUs (AMD EPYC), summing to 68 s.", "Our DFT code, r²SCAN single point with band energies (5 atoms, 1,600 k-points, bands at 535 k-points, spin-polarised): 17 s on 16 vCPUs (AMD EPYC).", "Our DFT code, r²SCAN single point with density of states (5 atoms, 384 k-points, 3,072-point k-mesh for the density of states, spin-polarised): 15 s on 16 vCPUs (AMD EPYC).", "Our DFT code, r²SCAN+SOC single point with density of states (5 atoms, 384 k-points, 3,072-point k-mesh for the density of states): 28 s on 16 vCPUs (AMD EPYC).", "Together these used 66 vCPU-minutes."]}}